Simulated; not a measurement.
{"formula": "CeAuO", "space_group": "P4/nmm", "property": "magnetic ground state among collinear orders", "method": {"name": "r²SCAN", "program": "dft", "known_error": "On compounds of Ce, Yb and the actinides in our tests, it told rightly whether a magnet has a net moment or is an antiferromagnet in 29 of 41, and gave moments to 30 of 43 that have no magnetic order. Its competing phases and elements may have used any of our builds. Put on one zero, their energies agreed within 0.13 meV per atom in nine of ten, but about one magnetic run in fifty ended in another state."}, "notes": ["The moments are spins alone, and a site's is that within a sphere whose radius is about 0.4 of its atom's shortest bond.", "The values with spin–orbit coupling rest on a further run, with no atom moved and the spins started along c. All the others leave it out. A small change in Ce's spin doesn't show that the coupling matters little.", "The polarisation is averaged over about 0.1 eV.", "r²SCAN leaves the 4f electron of trivalent Ce at the Fermi level, which can make an insulator a metal. A partly filled 4f shell has several states in r²SCAN, and a calculation can end in one that is up to 0.1 eV per atom above the lowest.", "Without a U, r²SCAN can turn an insulating oxide or halide with moments into a metal.", "r²SCAN can give a metal moments that are too large, or that the real one lacks, and can choose the wrong order.", "The moment on Ce is the spin alone, without the orbital moment, which opposes the spin and is usually larger."], "caution": "Some of these results are doubtful; see the notes after them.", "structure": {"origin_choice": 2, "cell": {"a": 3.966, "c": 7.393}, "sites": [["Ce", "2c", 0.25, 0.25, 0.166], ["Au", "2c", 0.25, 0.25, 0.5881], ["O", "2a", 0.75, 0.25, 0]], "relaxed_in": "r²SCAN", "starting_structure": "a calculated one, made by putting other elements into a structure from the Materials Project or the Crystallography Open Database and relaxing it with the learned potential PET-OMat"}, "values": {"magnetic_order": "ferromagnetic", "kind_of_order_is_decided_in_this_method": false, "net_moment_μB_per_formula_unit": 0.88, "magnetisation_T": 0.18, "site_moments_μB": {"Ce": 0.79}, "spin_polarisation_at_fermi_level_percent": 83, "with_spin_orbit": {"sizes_of_spin_moments_μB": {"Ce": 0.77}, "net_spin_moment_μB_per_formula_unit": 0.87}, "without_it_on_the_same_k_points": {"sizes_of_spin_moments_μB": {"Ce": 0.79}, "net_spin_moment_μB_per_formula_unit": 0.89}, "list_of_orders_from_another_structure_or_filling": [{"order": "spins opposed in half of the Ce–Ce pairs at 3.72 Å, half at 3.96 Å and none at 7.37 Å", "energy_meV_per_magnetic_atom": -21}, {"order": "spins opposed in half of the Ce–Ce pairs at 3.72 Å, half at 3.96 Å and half at 7.37 Å", "energy_meV_per_magnetic_atom": -19.4}, {"order": "spins opposed in half of the Ce–Ce pairs at 3.72 Å, half at 3.96 Å and all at 7.37 Å", "energy_meV_per_magnetic_atom": -17.4}, {"order": "parallel spins", "energy_meV_per_magnetic_atom": 0}, {"order": "spins opposed in all of the Ce–Ce pairs at 3.72 Å, none at 3.96 Å and all at 7.37 Å", "energy_meV_per_magnetic_atom": 5.7}]}, "ground_state": {"method": "r²SCAN", "program": "dft", "energy_above_hull_meV_per_atom": 0}, "notes_on_the_results": {"notes": ["Opposed spins lay about as low or lower in the rougher runs, and that order may not have been relaxed in the structure by which parallel spins then gained, so the kind of order isn't decided.", "By their coarse meshes of k-points, the list's energies can be several meV off.", "This is the lowest state found from ten collinear starts. The list's distances and energies, per Ce, are from rougher runs with fewer k-points, on the structure to which parallel spins first relaxed. With the two compared states relaxed and with the full k-points, the best other state lies 6.7 meV per Ce higher. The list leaves out further states, from +17.5 up.", "Parallel spins gain 31 meV per Ce by a distortion that changes the crystal's symmetry, to which an opposed order led, and the comparison allows for that. Much of that gain may come from another filling of the f orbitals, and not from the atoms' moves.", "A distortion to a lower symmetry strains the crystal by up to 0.6% and shifts atoms by up to 0.02 Å, which is averaged out in the structure that is given.", "The list is from before parallel spins gained 31 meV per Ce, so its differences hold much of that gain, and aren't couplings of the spins."]}}